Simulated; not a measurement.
{"title": "A matched pair for the selective deposition of Mo: MoCl₅, with aniline as the inhibitor, on TiSi₂(001) and on SiO₂", "precursor": "MoCl₅ [molybdenum pentachloride]", "inhibitor": "aniline", "co-reactant": "H₂ [hydrogen]", "series": ["Selective deposition: MoCl₅ [molybdenum pentachloride], after aniline, on two surfaces. The first is each member in turn, and the second is amorphous SiO₂ with 4.1 OH per nm²", "Selective deposition: MoCl₅ [molybdenum pentachloride], after each inhibitor, on two surfaces. The first is bare C54-TiSi₂(001), and the second is amorphous SiO₂ with 4.1 OH per nm²"], "method": "Plane-wave PAW DFT, on periodic slabs. Learned potentials quenched any glass and proposed the poses and paths, and r²SCAN+rVV10 refined the lowest, so it gives the structures, bond lengths and charges. The other functionals' energies are single points on those structures, with hybrids only where the slab has a gap. A lower pose or path may exist, and only a few sorts of first reaction were searched. On a layer those were up to three sorts at what is left of the surface, and one attack on the inhibitor.", "known_errors": "Such calculations failed our test of whether they predict a measured selectivity. A kinetic rule, which we fixed beforehand, turned their energies into a call of growth on one surface, on the other, or with no selectivity. It was right for 22 of 50 published cases (44%), where always saying “no selectivity” is right for 25. Of the 25 selective cases it got 6 and had 3 backwards, and it called 9 of the other 25 selective. Where all the functionals agreed it was right for 19 of 38. On 24 further cases it got 11, as does that same guess. This tests the slabs, the energies and that rule together, and says nothing of any one energy's accuracy. The simpler comparisons of rates that are given here weren't tested themselves, and neither they nor the methods' agreement should be read as a forecast of whether or where a film grows. Each surface is one small, ideal patch, which is taken to stay as it is. A rate is that of the most reactive site that was found, however scarce, so a face with few such sites can seem as reactive as one with many. Steps, grain boundaries, dirt, later reactions, the precursor's decomposition in the gas and the growth of nuclei are left out, so a ratio of first steps' rates isn't a film's selectivity. This method's transition states missed our check against measurements: r²SCAN+rVV10 put 18 of 19, mostly of small molecules on silicon and metals, lower against the gas than experiments do, and was off by 0.38 eV on average (76% of their mean size, or 3.7 decades in a rate at 250 °C), and rev-vdW-DF2 by 0.30 eV (59%). A second check judged r²SCAN+rVV10's mean errors by pass marks that we fixed beforehand. Its measurements are mostly of small molecules, and its desorptions mostly of weakly bound ones, near 200 K. The 55 free-energy barriers to desorption from metals were 22% off, mostly too high, which passes, but is no better than guessing one value for all (rev-vdW-DF2 was 30% off, mostly too low, and misses). Without Au and Ag r²SCAN+rVV10's error is 32%, which would miss. The 31 on bare oxides and graphite were 18% off, which passes (rev-vdW-DF2 was 29% off, and misses). The 20 prefactors of desorption were 1.5 decades off, mostly too high, which only just passes, but is no better than guessing one value for all. The 16 free-energy barriers to a first reaction on metals were 26% off, mostly too low, which misses (rev-vdW-DF2 was 26% off, mostly too low, and misses). The 14 free-energy barriers to a layer's decomposition on metals were 51% off, mostly too high, which misses, and is no better than guessing one value for all (rev-vdW-DF2 was 50% off, and misses). The worst was four times too high, in a perfect layer that left its fragments no free site, and 3 more layers gave no value. The 10 chances that a precursor reacts at a collision were 4.2 decades off, too high in 8, which misses, and is no better than guessing one value for all (rev-vdW-DF2 was 4.0 decades off, too high in 8, and misses). About half of those references are our estimates from the dose that saturates a face, whereas the calculation is for its best site. The 12 chances that H₂ or CH₄ reacts at a collision with a metal were 1.6 decades off, too high in 12, which passes (rev-vdW-DF2 was 1.0 decades off, too high in 10, and passes). The 43 full layers' densities were 27% off, which misses. On metals the outcome was right for 42 of 43 molecules that react on heating, and 18 of 27 that leave whole, which misses. Another 5 of its slowest cases hadn't ended. No rate was checked for a precursor of Mo, Ru or Hf, on a native oxide, or for any precursor on a layer. The TiSi₂(001) slab isn't in its lowest form. The values here count from the slab as it was prepared, unless they say otherwise. We didn't test whether a state has taken a lower form. The SiO₂ slab isn't in its lowest form. The values here count from the slab as it was prepared, unless they say otherwise.", "definitions": "Energies are electronic ones, in eV, with no zero-point term. A binding energy, a top and a reaction energy count from the surface and the molecule apart, and are negative where they lie lower. A reaction's top is its highest saddle, or what stands in for one, and its products may lie higher still. Its barrier is that top above the whole molecule's bound state, as it's given. No barrier was searched between that state and the gas or a path's start, so the desorption barrier is taken as the binding's size. A reaction's values are those of the site where its path was followed, and its product may lie lower at another. A table of the fastest reaction's rates takes each method's own fastest at each temperature. But on a layer each reaction's way in from the gas was followed too, and gives the top where it's the harder step. A layer's loss counts from the intact layer, with any co-reactant apart. It's that of one of the better-held molecules, so a weaker one may go sooner, and the last ones later. A method that has no value for it is given r²SCAN+rVV10's in the fates. Those and the uptakes are a freshly dosed layer's, before any co-reactant. A star marks what is bound to the surface, and ·H a molecule or ligand that has taken up a hydrogen.", "rates": {"about": "Rates are by transition-state theory, from each named method's energies on r²SCAN+rVV10's structures, with a value for each temperature. The spread is the range of the methods' logarithms. rev-vdW-DF2 and optB88-vdW are close kin, so their agreement shows little. Gases are ideal, with their translation, rigid rotation, symmetry number and spin. Calculated vibrations are r²SCAN+rVV10's harmonic ones, of the whole molecule and of the surface's light atoms that it engages. A small imaginary one counts as real, and any under 50 cm⁻¹ is raised to that. Vibrations from the clean face are r²SCAN+rVV10's harmonic ones for the same sort of state without the inhibitor, so they leave out any entropy that crowding takes. Estimated vibrations come from a rule of ours, which turns a gas's rigid motions into soft vibrations and is fitted to calculated ones, so their prefactors are only typical ones. On 919 calculated states, most of them outside that fit, it misses the free energy's thermal part by 12% on average (about 13-fold in a rate at 280 °C), and by far more with bulky ligands, so it's shifted to match a like calculated state where there is one. Every site is taken to cover 0.2 nm², to match the calculated one, to ignore its neighbours and to trap each molecule that strikes it while it's empty. Desorption follows from that by detailed balance. “At once” marks a constant over kT/h, about 10¹³ s⁻¹, where this theory fails and no spread is given. A reaction's rate is how fast an unreacted site is converted for good, if that were its only reaction. A product can fall back until its by-product leaves, or until a further step uses it up, which is assumed to take a second. Only the time that a site spends unreacted is counted, so a rate can exceed that step's. A layer's group that leaves as a molecule counts as lost only once it's in the gas. An H atom that splits off an arriving molecule on a metal is assumed not to return. The rate includes the wait for a molecule, so it can't exceed the collisions, and methods that all reach that limit may still differ on the barrier. Tunnelling, other conformers and a weakly bound molecule's free gliding are left out, so the spread isn't the whole error. These are single steps on an ideal face, and not rates of growth.", "celsius": [250, 400, 550], "pressures_Pa": {"precursor": 10, "inhibitor": 100, "co-reactant": 100}}, "surfaces": {"TiSi₂(001)": {"is": "bare C54-TiSi₂(001)", "note": "This four-layer slab takes a slight (2×1) distortion, which is calculated and not a measured one.", "work_function_eV": {"r²SCAN+rVV10": 3.84}}, "SiO₂": {"is": "amorphous SiO₂ with 4.1 OH per nm²", "note": "This is one patch of 1.5 nm² of one glass, whose sites differ from each other and from other patches'. It has strained small rings, and hollows about 5 Å deep.", "slab's_band_edges_from_the_vacuum_eV": {"r²SCAN+rVV10": {"highest_filled": -8.15, "lowest_empty": -1.93}, "HSE06-D3(BJ)": {"highest_filled": -9.09, "lowest_empty": -1.75}}}}, "precursor_on_the_clean_surfaces": {"TiSi₂(001)": {"cell": "1.57 nm², 96 atoms before the gas, 3×3 k-points and 510 eV", "whole_molecule": {"held_by": "2 bonds between its Mo and the face's Si, 4 bonds between its Cl and the face's Ti and 2 bonds between its Cl and the face's Si", "shortest_distances_Å": {"its Mo to the face's Si": 2.5, "its Cl to the face's Ti": 2.34, "its Cl to the face's Si": 2.71}, "its_most_stretched_bond": "Mo–Cl, by 15%", "bader_charge_of_the_bound_molecule_e": -1.87, "binding_energy_eV": {"r²SCAN+rVV10": -7.48, "rev-vdW-DF2": -7.02, "optB88-vdW": -7.0, "spread": "0.48 eV (6%)"}, "vibrations": "calculated", "desorption": {"log10_prefactor_per_second_at_400_C": 18.8, "log10_rate_constant_per_second": {"r²SCAN+rVV10": [-51.9, -36.1, -26.2], "rev-vdW-DF2": [-47.4, -32.6, -23.3], "optB88-vdW": [-47.2, -32.5, -23.2], "spread": [4.7, 3.6, 3.0]}}}, "fastest_reaction_by_r²SCAN+rVV10_at_400_C": {"equation": "MoCl₅ → MoCl₃* + Cl* + Cl*, in which further bonds part too", "sort": "scission of its Mo–Cl bond", "lengths_at_its_top_Å": {"Mo–Cl, parting": 3.35}, "bader_charge_of_the_gas's_atoms_at_its_end_e": -2.12, "reaction_energy_eV": {"r²SCAN+rVV10": -7.87, "rev-vdW-DF2": -7.39, "optB88-vdW": -7.43, "spread": "0.48 eV (6%)"}, "vibrations": "calculated", "log10_prefactor_per_second_at_400_C": 12.6, "notes_on_the_results": {"doubts": ["Bonds other than its own changed too, and the energies include that."]}}}, "SiO₂": {"whole_molecule": {"held_by": "1 bond between its Mo and the face's O and 1 hydrogen bond between its Cl and the face's H", "shortest_distances_Å": {"its Mo to the face's O": 2.28, "its Cl to the face's H": 2.11}, "bader_charge_of_the_bound_molecule_e": -0.04, "binding_energy_eV": {"r²SCAN+rVV10": -1.08, "rev-vdW-DF2": -0.9, "optB88-vdW": -1.18, "HSE06-D3(BJ)": -1.15, "spread": "0.28 eV (26%)"}, "vibrations": "calculated", "desorption": {"log10_prefactor_per_second_at_400_C": 17.6, "log10_rate_constant_per_second": {"r²SCAN+rVV10": [8.3, 10.4, 11.7], "rev-vdW-DF2": [10.0, 11.7, 12.8], "optB88-vdW": [7.4, 9.7, 11.1], "HSE06-D3(BJ)": [7.6, 9.9, 11.3], "spread": [2.6, 2.0, 1.7]}}}, "fastest_reaction_by_r²SCAN+rVV10_at_400_C": {"equation": "O–H* + MoCl₅ → O–MoCl₄* + HCl", "doubts": ["Some of these results are doubtful; see the notes after them."], "sort": "exchange of its Cl with the face's O–H", "lengths_at_its_top_Å": {"O–H, parting": 1.83, "H–Cl, forming": 1.31, "Mo–O, forming": 1.96}, "reaction_energy_with_the_by_product_in_the_gas_eV": {"r²SCAN+rVV10": -0.2, "rev-vdW-DF2": -0.15, "optB88-vdW": -0.4, "HSE06-D3(BJ)": -0.35, "spread": "0.25 eV (125%)"}, "the_same_with_the_product_settled_to_a_lower_form_which_the_rates_do_not_use_eV": {"r²SCAN+rVV10": -0.67, "rev-vdW-DF2": -0.5, "optB88-vdW": -0.65, "HSE06-D3(BJ)": -0.72, "spread": "0.22 eV (33%)"}, "desorption_barrier_of_the_by_product_eV": {"r²SCAN+rVV10": 0.34, "rev-vdW-DF2": 0.31, "optB88-vdW": 0.4, "HSE06-D3(BJ)": 0.37, "spread": "0.09 eV (26%)"}, "vibrations": "calculated", "log10_prefactor_per_second_at_400_C": 13.3, "notes_on_the_results": {"doubts": ["Another proposed path, which might be lower, came to nothing in DFT."]}}, "other_reactions": [{"equation": "MoCl₅ → MoCl₄* + Cl*", "no_result": "DFT followed it, but its top, its product or its rate was unsound, so its values are left out. As calculated it wasn't clearly faster than those that are given, though it might be."}]}}, "inhibitor_on_the_clean_surfaces": {"TiSi₂(001)": {"cell": "1.57 nm², 96 atoms before the gas, 3×3 k-points and 510 eV", "doubts": ["Some of these results are doubtful; see the notes after them."], "whole_molecule": {"held_by": "1 bond between its N and the face's Ti", "shortest_distances_Å": {"its N to the face's Ti": 2.3}, "bader_charge_of_the_bound_molecule_e": -0.03, "binding_energy_eV": {"r²SCAN+rVV10": -1.75, "rev-vdW-DF2": -1.53, "optB88-vdW": -1.71, "spread": "0.22 eV (13%)"}, "vibrations": "calculated", "desorption": {"log10_prefactor_per_second_at_400_C": 17.6, "log10_rate_constant_per_second": {"r²SCAN+rVV10": [2.0, 5.5, 7.7], "rev-vdW-DF2": [4.1, 7.2, 9.0], "optB88-vdW": [2.4, 5.8, 7.9], "spread": [2.1, 1.7, 1.3]}}}, "fastest_reaction_by_r²SCAN+rVV10_at_400_C": {"equation": "aniline → NHPh* + H*, by N–H scission, with further changes of bonds", "doubts": ["Some of these results are doubtful; see the notes after them."], "sort": "scission of its N–H bond", "lengths_at_its_top_Å": {"N–H, parting": 1.41}, "bader_charge_of_the_gas's_atoms_at_its_end_e": -1.35, "reaction_energy_eV": {"r²SCAN+rVV10": -1.74, "rev-vdW-DF2": -1.55, "optB88-vdW": -1.72, "spread": "0.19 eV (11%)"}, "vibrations": "calculated", "log10_prefactor_per_second_at_400_C": 12.7, "notes_on_the_results": {"doubts": ["By r²SCAN+rVV10 at 400 °C its H could return within a second, so its rate holds only if that H is carried off.", "Bonds other than its own changed too, and the energies include that."]}}, "other_reactions": [{"equation": "aniline → C₆H₆N* + H*, by C–H scission", "doubts": ["Some of these results are doubtful; see the notes after them."], "r²SCAN+rVV10": {"reaction_energy_eV": -1.7}, "notes_on_the_results": {"doubts": ["Its reaction energy is that of a lower form of the product, to which no way was calculated."]}}], "notes_on_the_results": {"doubts": ["The face has rearranged under the bound molecule, in that 3 of its Si–Si and 2 of its Ti–Si bonds parted. The binding includes that, and no barrier to it was searched for."]}}, "SiO₂": {"whole_molecule": {"held_by": "1 hydrogen bond between its N and the face's H", "shortest_distances_Å": {"its N to the face's H": 1.73}, "bader_charge_of_the_bound_molecule_e": 0.11, "binding_energy_eV": {"r²SCAN+rVV10": -1.13, "rev-vdW-DF2": -1.03, "optB88-vdW": -1.3, "HSE06-D3(BJ)": -1.16, "ωB97M-V": -1.17, "spread": "0.27 eV (24%)"}, "vibrations": "calculated", "desorption": {"log10_prefactor_per_second_at_400_C": 17.1, "log10_rate_constant_per_second": {"r²SCAN+rVV10": [7.5, 9.6, 11.0], "rev-vdW-DF2": [8.5, 10.4, 11.6], "optB88-vdW": [5.8, 8.4, 9.9], "HSE06-D3(BJ)": [7.2, 9.4, 10.8], "ωB97M-V": [7.1, 9.4, 10.8], "spread": [2.7, 2.0, 1.7]}}}, "fastest_reaction_by_r²SCAN+rVV10_at_400_C": {"equation": "OH* + aniline → NHPh* + H₂O", "doubts": ["Some of these results are doubtful; see the notes after them."], "sort": "condensation of its N–H with the face's O–H group", "lengths_at_its_top_Å": {"N–H, parting": 1.34, "O–H, parting": 1.34, "Si–N, forming": 1.85, "H–O, forming": 1.18}, "desorption_barrier_of_the_by_product_eV": {"r²SCAN+rVV10": 0.5, "rev-vdW-DF2": 0.38, "optB88-vdW": 0.46, "HSE06-D3(BJ)": 0.39, "ωB97M-V": 0.47, "spread": "0.12 eV (24%)"}, "vibrations": "calculated", "log10_prefactor_per_second_at_400_C": 11.8, "notes_on_the_results": {"doubts": ["An approximate top stands in for its transition state, so its rate is rough.", "Its top is a saddle that a separate search of ours found, and wasn't converged again here."]}}, "other_reactions": [{"equation": "aniline → NHPh* + H*, by N–H scission, opening one of the face's Si–O bonds", "r²SCAN+rVV10": {"reaction_energy_eV": -0.46}, "notes_on_the_results": {"doubts": ["At 400 °C its product mostly falls back."]}}]}}, "inhibitor_layers": {"TiSi₂(001)": {"form": "a layer of C₆H₆N and H from aniline, held by N–Ti bonds (aniline → C₆H₆N* + H*)", "molecules_in_the_cell": 7, "molecules_per_nm2": 4.5, "height_Å": 6.7, "bonds_to_the_face": {"N–Ti": {"for_each_molecule": 1.0, "mean_Å": 1.97}}, "share_of_the_face_hidden_from_above": 0.98, "widest_opening_from_above_Å": 0.5, "widest_opening_with_one_missing_Å": 1.4, "energy_of_adding_the_first_eV": {"r²SCAN+rVV10": -1.68, "rev-vdW-DF2": -1.62, "optB88-vdW": -1.7, "spread": "0.08 eV (5%)"}, "loss_by_H₂": {"equation": "C₆H₆N* + H₂ → aniline + H*", "doubts": ["Some of these results are doubtful; see the notes after them."], "reaction_energy_with_the_by_product_in_the_gas_eV": {"r²SCAN+rVV10": 1.38, "rev-vdW-DF2": 1.37, "optB88-vdW": 1.65, "spread": "0.28 eV (20%)"}, "vibrations": "calculated", "log10_rate_per_molecule_per_second": {"r²SCAN+rVV10": [-5.8, -3.3, -2.1], "rev-vdW-DF2": [-5.8, -3.4, -2.1], "optB88-vdW": [-8.3, -4.7, -2.7], "spread": [2.5, 1.4, 0.6]}, "notes_on_the_results": {"doubts": ["Bonds other than its own changed too, and the energies include that.", "The layer is crowded, in that its weakest molecule gains 0.7 eV less than a lone one in r²SCAN+rVV10. Any one molecule's loss can relieve that, so a fast loss may only thin the layer."]}}}, "SiO₂": {"form": "a layer of C₆H₆N from aniline, held by N–Si bonds, in place of some of the face's OH (aniline + OH* → C₆H₆N* + H₂O)", "molecules_in_the_cell": 5, "molecules_per_nm2": 3.4, "height_Å": 3.9, "bonds_to_the_face": {"N–Si": {"mean_Å": 1.7}}, "hydrogen_bonds": {"the face's O–H to its N": {"for_each_molecule": 0.2, "mean_Å": 1.78}, "its N–H to the face's O": {"for_each_molecule": 0.2, "mean_Å": 2.17}}, "share_of_the_face_hidden_from_above": 0.81, "widest_opening_from_above_Å": 3.2, "widest_opening_with_one_missing_Å": 4.3, "energy_of_adding_the_first_eV": {"r²SCAN+rVV10": 0.11, "rev-vdW-DF2": 0.12, "optB88-vdW": -0.07, "HSE06-D3(BJ)": -0.05, "ωB97M-V": 0.0, "spread": "0.19 eV (173%)"}, "notes_on_the_results": {"doubts": ["By r²SCAN+rVV10 this form wouldn't be taken up in 100 s at 100 Pa and then stay for a second, between 100 and 300 °C, so the layer may not form.", "At 200 °C, with the inhibitor at 100 Pa and what it gives off at 0.1 Pa, this layer's free energy is about 0.4 eV a cell above that of a layer of 1 molecule, by r²SCAN+rVV10 and a lone molecule's thermal terms. So it would fill only with more of the inhibitor, or less of that gas."]}}}, "precursor_on_a_full_layer": {"TiSi₂(001)": {"cell": "1.57 nm², with 194 atoms in the slab and its layer, 2×2 k-points and a cutoff of 510 eV", "doubts": ["Some of these results are doubtful; see the notes after them."], "whole_molecule": {"held_by": "the charge that it has traded with the surface, with no bond or hydrogen bond, going by distances", "shortest_distances_Å": {"its Cl to an inhibitor's H": 2.69}, "height_of_its_Mo_above_the_undisturbed_layer's_highest_heavy_atom_Å": 3.4, "bader_charge_of_the_bound_molecule_e": -0.57, "binding_energy_eV": {"r²SCAN+rVV10": -0.92, "rev-vdW-DF2": -0.81, "optB88-vdW": -0.97, "spread": "0.16 eV (17%)"}, "vibrations": "estimated", "desorption": {"log10_prefactor_per_second_at_400_C": 16.8, "log10_rate_constant_per_second": {"r²SCAN+rVV10": [9.4, 11.1, 12.1], "rev-vdW-DF2": [10.4, 11.9, 12.7], "optB88-vdW": [8.8, 10.6, 11.8], "spread": [1.6, 1.3, 0.9]}}}, "notes_on_the_results": {"doubts": ["The bound precursor is partly or wholly an ion, with no bond to the face or the layer. Such ions repel, so this binding holds only for about one to a cell, and doesn't show that they would fill the sites. No hybrid checked that transfer of charge, which semilocal functionals tend to overstate."]}}, "SiO₂": "It wasn't calculated, since this layer isn't shown to stay at any of these temperatures, by any of the methods."}, "precursor_on_a_layer_with_one_molecule_missing": {"TiSi₂(001)": {"cell": "1.57 nm², with 180 atoms in the slab and its layer, 2×2 k-points and a cutoff of 510 eV", "doubts": ["Some of these results are doubtful; see the notes after them."], "not_searched": ["No further reaction was searched, since in the learned potential the precursor reacts freely with the face itself."], "whole_molecule": {"held_by": "bonding of its Cl to the face's Ti and hydrogen bonding of its Cl to an inhibitor's H", "shortest_distances_Å": {"its Cl to an inhibitor's H": 2.55, "its Cl to the face's Ti": 2.46}, "height_of_its_Mo_above_the_undisturbed_layer's_highest_heavy_atom_Å": -1.0, "bader_charge_of_the_bound_molecule_e": -0.95, "binding_energy_eV": {"r²SCAN+rVV10": -2.6, "rev-vdW-DF2": -2.07, "optB88-vdW": -2.44, "spread": "0.53 eV (20%)"}, "vibrations": "estimated", "desorption": {"log10_prefactor_per_second_at_400_C": 19.4, "log10_rate_constant_per_second": {"r²SCAN+rVV10": [-4.0, 1.2, 4.5], "rev-vdW-DF2": [1.1, 5.2, 7.8], "optB88-vdW": [-2.4, 2.4, 5.5], "spread": [5.1, 4.0, 3.3]}}}, "notes_on_the_results": {"doubts": ["The search took the layer to a lower form. Relaxed alone in r²SCAN+rVV10, it lies 0.13 eV lower for the bound precursor, and that energy counts from it. No barrier to the layer's change was calculated."]}}, "SiO₂": "It wasn't calculated, since this layer isn't shown to stay at any of these temperatures, by any of the methods."}, "comparison": {"about": "These are calculated steps on ideal slabs, and no forecast of whether or where a film grows, even where the methods agree. A rule that we built on such steps called 22 of 50 published cases of selective deposition rightly (44%), where always saying “no selectivity” gets 25. What follows comes from the same states as the rates above. The precursor's uptake is how often an empty site gains it for at least a second. Where the bound molecule stays that long, every collision is assumed to count, less any that a calculated saddle before that state turns back. Otherwise it's the collisions times the chance of its likeliest reaction that leaves its central atom there. It has a range where a product can fall back or carry that atom off, or where the whole molecule, if it ignored its neighbours, would fill most sites but leaves within a second, as the further step that uses that state up takes a second or no time. Where r²SCAN+rVV10 has a by-product leave within that second, its calculated exit is the further step, and gives no range. By our own criterion the inhibitor stays where a lone molecule takes the layer's form within 100 s at 100 Pa, and then can't return to the gas within a second. A form that loses an H to a metal, or an acidic one to a bare metallic nitride's N or a metal's adsorbed O (whose hop to the metal is assumed), stays instead unless it's over 0.2 eV uphill in free energy, with that H adsorbed or gone as H₂ at 0.1 Pa, and always where we lack the H's energy. The layer is then taken to be complete, unless heat removes one of its molecules, or takes one over the top of a scission on a metal (other than a β hydrogen's), within a second, which may only thin it, and the precursor then has no rate. Nor has it where a form that wouldn't last crosses such a top, or loses one of two fragments other than H, sooner than it returns to the gas. Otherwise, where no form stays the surface is taken to be clean, though a few molecules may still break there, and where only another form does, whose layer wasn't calculated, the precursor has no rate. A layer is full by our own cut-off on what a further molecule gains, and a missing molecule's site is as it was before the inhibitor came. Further bonds, cross-links and reactions of a molecule's leftover ligands are left out, and only a few sorts of loss were searched. A form that has given off a by-product is assumed not to return, though on a hydroxylated oxide it might, by taking a neighbouring OH's proton.", "the_inhibitor's_fate": {"TiSi₂(001)": {"note": "These leave out its decomposition, which has no calculated rate.", "r²SCAN+rVV10": ["stays but may not fill its layer", "stays but may not fill its layer", "stays but may not fill its layer"], "rev-vdW-DF2": ["stays but may not fill its layer", "stays but may not fill its layer", "stays but may not fill its layer"], "optB88-vdW": ["stays but may not fill its layer", "stays but may not fill its layer", "stays but may not fill its layer"]}, "SiO₂": {"r²SCAN+rVV10": ["reacts too slowly to stay", "reacts too slowly to stay", "reacts too slowly to stay"], "rev-vdW-DF2": ["reacts too slowly to stay", "reacts too slowly to stay", "reacts too slowly to stay"], "optB88-vdW": ["reacts too slowly to stay", "reacts too slowly to stay", "reacts too slowly to stay"], "HSE06-D3(BJ)": ["reacts too slowly to stay", "reacts too slowly to stay", "reacts too slowly to stay"], "ωB97M-V": ["reacts too slowly to stay", "reacts too slowly to stay", "reacts too slowly to stay"]}}, "log10_of_the_precursor's_uptake_on_TiSi₂(001)_over_that_on_SiO₂": {"without the inhibitor": {"r²SCAN+rVV10": [1.0, 1.8, 2.2], "rev-vdW-DF2": [2.0, 2.5, 2.8], "optB88-vdW": [0.0, 0.4, 1.0], "spread": [2.0, 2.1, 1.8]}}, "at_400_C": {"the inhibitor": "By r²SCAN+rVV10, on TiSi₂(001) the inhibitor stays but may not fill its layer, and on SiO₂ it reacts too slowly to stay. On TiSi₂(001) the layer's form lasts only if the H that it loses is carried off. On TiSi₂(001) the full layer's free energy is about 2.1 eV a cell above that of the clean face, so it may not fill. On TiSi₂(001) no rate is given for the layer's loss by heat. On SiO₂ the inhibitor would react in about 10^3.9 s, so a longer dose or a slightly lower barrier would leave some of it. On SiO₂ the inhibitor's own barrier is rough, as its top is no saddle.", "without the inhibitor": "By r²SCAN+rVV10, on TiSi₂(001) the precursor binds by 7.5 eV and stays, and is assumed to be taken up at every collision, which is an upper limit, as any barrier on its way in is left out. On SiO₂ the precursor is taken up by reacting (O–H* + MoCl₅ → O–MoCl₄* + HCl), at about 10^2 s⁻¹. On SiO₂ that reaction may have an easier way than the one that is given, so the rate may be too low. Its calculated uptake is at least tenfold faster on TiSi₂(001) by r²SCAN+rVV10 and rev-vdW-DF2, but within tenfold on the two by optB88-vdW. It's over 1 s⁻¹ on both by all 3 methods."}}, "run_times": {"about": "Measured hours of all the calculations that this pair draws on, most of which other records share. A card is a GPU.", "programs": ["dft", "dft", "PET-MAD-S 1.6.0", "simple-dftd3 1.7"], "r²SCAN+rVV10": {"core_hours": 1443.72}, "rev-vdW-DF2": {"core_hours": 118.36}, "optB88-vdW": {"core_hours": 135.65}, "HSE06-D3(BJ)": {"core_hours": 4.04, "card_hours": 0.14}, "ωB97M-V": {"core_hours": 6.77, "card_hours": 0.16}, "searches, and other runs": {"core_hours": 367.42, "card_hours": 0.22}}}